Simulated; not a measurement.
{"formula": "CsNa4Hg3F12", "space_group": "Im-3", "property": "electric field gradients and quadrupole couplings", "method": {"name": "r²SCAN", "program": "dft", "known_error": "These runs use the DFT code's usual PAW data, as the ground state did."}, "notes": ["The gradients are for atoms at rest. Vzz is the tensor's principal value of largest size. A coupling is the size of eQVzz/h, for the isotope's tabulated quadrupole moment Q (Stone, IAEA, INDC(NDS)-0833, 2021).", "Spin–orbit coupling is left out, which can move the gradients at and beside Hg. In our tests it moved some heavy elements' by next to nothing, and Bi's in Bi₂Se₃ by over half.", "We haven't compared a gradient at Hg with measurement, so the known error doesn't cover it.", "The gradients are those of the magnetic state, whose order, uneven filling of the orbitals or slight distortion can give a site a gradient or an asymmetry that the structure's symmetry forbids. Where it makes a site's atoms differ, the largest is given. An NQR line leaves out the hyperfine field of that order, which would split it.", "The remaining notes are on the crystal's structure and ground state.", "Without a U, r²SCAN can turn an insulating oxide or halide with moments into a metal.", "r²SCAN can give a metal moments that are too large, or that the real one lacks, and can choose the wrong order."], "caution": "Some of these results are doubtful; see the notes after them.", "structure": {"cell": {"a": 8.427}, "sites": [["Cs", "2a", 0, 0, 0], ["Na", "8c", 0.25, 0.25, 0.25], ["Hg", "6b", 0, 0.5, 0.5], ["F", "24g", 0, 0.1834, 0.321]], "relaxed_in": "r²SCAN", "starting_structure": "a calculated one from the Alexandria database"}, "values": {"sites": {"Cs": {"Vzz_1e21_V_per_m2": 0.0}, "Na": {"Vzz_1e21_V_per_m2": 0.66, "asymmetry": 0.0, "isotope": "23Na", "quadrupole_coupling_size_MHz": 1.66, "highest_NQR_line_MHz": 0.832}, "Hg": {"Vzz_1e21_V_per_m2": 44.3, "asymmetry": 0.05, "Vzz_axis": "along ⟨100⟩", "isotope": "201Hg", "quadrupole_coupling_size_MHz": 415, "highest_NQR_line_MHz": 207}, "F": {"Vzz_1e21_V_per_m2": 11.8, "asymmetry": 0.01}}}, "ground_state": {"method": "r²SCAN", "program": "dft", "energy_above_hull_meV_per_atom": 20, "magnetic_order": "ferromagnetic", "kind_of_order_is_decided_in_this_method": false}, "notes_on_the_results": {"notes": ["Among the atoms of Hg, Vzz lies along 3 different directions.", "At Na and F, a coarser mesh of k-points may change the gradient by up to a quarter, or by 0.04 × 10²¹ V/m² where it is small.", "The remaining notes are on the crystal's structure and ground state.", "The magnetic order is undecided, since a rougher run with opposed spins, which are slight within the atomic spheres, ended near or below parallel spins and wasn't followed up.", "The ground state's Fermi level lies less than 0.1 eV above a gap of about 0.3 eV, with 2 electrons between them for every 20 atoms, and less than 0.1 eV below a gap of about 2.8 eV, with 1 hole between them for every 20 atoms. A functional without exact exchange, or a high symmetry, can spread out a carrier that the real crystal traps."]}, "run_times": {"this_property": ["r²SCAN single point with electric field gradients (20 atoms, 9×9×9 k-mesh, spin-polarised): 2.4 min on 4 vCPUs (Intel Xeon).", "r²SCAN single point with electric field gradients on a coarser k-mesh as a check (20 atoms, 7×7×7 k-mesh, spin-polarised): 26 s on 4 vCPUs (Intel Xeon).", "Together these used 11 vCPU-minutes."]}}